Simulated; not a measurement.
{"formula": "RbBa4Sb3O", "space_group": "I4/mcm", "property": "band gap under pressure", "method": {"name": "r²SCAN+rVV10, from cells of slightly less and more volume with the shape and atoms relaxed, at 0 K", "program": "dft", "known_error": "In our tests of r²SCAN on nine mostly stiff crystals without moments, the gap's dE/d ln V was on average 1.0 eV from the measured one and its dE/dP 7 meV per GPa, though a soft crystal's error per GPa can be many times that."}, "notes": ["The slopes leave out spin–orbit coupling, which can change them.", "The remaining notes are on the crystal's structure and ground state.", "Without spin–orbit coupling, a narrow gap in r²SCAN+rVV10 of a compound of Sb, Te, Hg or Tl can be too wide as well as too narrow."], "caution": "Some of these results are doubtful; see the notes after them.", "structure": {"cell": {"a": 8.954, "c": 16.461}, "sites": [["Rb", "4c", 0, 0, 0], ["Ba", "16l", 0.1577, 0.6577, 0.1549], ["Sb", "4a", 0, 0, 0.25], ["Sb", "8h", 0.3863, 0.8863, 0], ["O", "4b", 0, 0.5, 0.25]], "relaxed_in": "r²SCAN+rVV10", "starting_structure": "a calculated one from the Materials Project"}, "values": {"gap_slope_with_pressure_meV_per_GPa": -27.5, "gap_slope_with_log_volume_eV": 0.77, "least_direct_gap_slope_with_log_volume_eV": 0.34, "hydrostatic_bulk_modulus_GPa": 28.1}, "ground_state": {"method": "r²SCAN+rVV10", "program": "dft", "energy_above_hull_meV_per_atom": 0, "band_gap_eV": 1.17, "band_gap_with_spin_orbit_eV": 1.14, "magnetic_order": "none"}, "notes_on_the_results": {"notes": ["With 2% less and more volume (steps of 0.02 in ln V), and the shape and atoms relaxed, the pressure changes by +0.59 and −0.54 GPa, which is a bulk modulus of 28.1 GPa. Each 1% of volume changes a by 0.33% and c by 0.34%.", "The r²SCAN+rVV10 gap changes by −16 meV when squeezed and by +15 meV when stretched, so dE/d ln V is 0.77 eV and dE/dP is −27.5 meV per GPa.", "The least direct gap changes by −7 meV when squeezed and by +6 meV when stretched, so its dE/d ln V is 0.34 eV and its dE/dP is −12.2 meV per GPa.", "A slope of under 1 eV in the volume is within the method's error, so even its sign is unsure."]}, "run_times": {"this_property": ["r²SCAN+rVV10 relaxation in a fixed cell, 5 runs (18 atoms, 75 k-points): from 13 s (1 step) to 27 s (4 steps) on 16 vCPUs (AMD EPYC), summing to 1.7 min.", "r²SCAN+rVV10 single point with band energies, 3 runs (18 atoms, 16 k-points, bands at 19 k-points): 11 to 13 s each on 16 vCPUs, summing to 36 s.", "Together these used 37 vCPU-minutes."]}}